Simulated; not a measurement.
{"formula": "BiHgN", "space_group": "P-1", "property": "surface energy and work function", "of": {"face": "(0 1 0)", "terminations": ["half a plane of N, with Bi2Hg at 3.19 Å beneath it as cut", "half a plane of N, with Bi2Hg at 3.19 Å beneath it as cut"]}, "method": {"name": "r²SCAN+rVV10 on a slab", "program": "dft", "known_error": "In our r²SCAN tests, work functions were 0.2 eV too low on average and up to 0.7 (37 faces of 16 crystals), and five elements' mean surface energies within 21% of measurement; compounds' are untested."}, "notes": ["The surface stress is rough: in our test on one face of a metal, it went from 0.8 to 1.9 N/m with the mesh and the thickness.", "Layers, chains or molecules can stay where they began, with forces under the limit, so the outer atoms' moves are unsure.", "The cut leaves half of one plane on each side, and a face that ends in a whole plane can have very different values.", "The cut breaks no bond between nearest neighbours.", "The slab's two sides end in the same planes, but their atoms may lie differently, so its energy and stress are their means, and any pair of numbers has one for each.", "The slab is bare and stoichiometric. A learned potential (PET-OMat) chose its cut, and r²SCAN+rVV10 relaxed it from the crystal's own positions, with its middle held. A reconstruction may have been missed, and no other thickness was tried.", "The values leave out spin–orbit coupling."], "caution": "Some of these results are doubtful; see the notes after them.", "values": {"mean_surface_energy_J_per_m2": 0.08, "cleavage_energy_meV_per_A2": 10.0, "work_function_eV": [3.7, 3.69], "mean_tensile_surface_stress_averaged_over_directions_N_per_m": 0.0, "outer_atoms_move_out_from_slab_middle_A": [{"N": -0.02}, {"N": {"least": 0.04, "greatest": 0.17}}]}, "structure": {"cell": {"a": 3.345, "b": 9.539, "c": 11.54, "alpha": 80.81, "beta": 92.31, "gamma": 84.49}, "sites": [["Bi", "2i", -0.2078, 0.3354, 0.2781], ["Bi", "2i", 0.3312, 0.3454, 0.7722], ["Hg", "2i", 0.1153, 0.3407, 0.5223], ["Hg", "2i", 0.247, 0.3544, 0.035], ["N", "2i", 0.0224, 0.9971, 0.0477], ["N", "2i", 0.4781, 0.0031, 0.4523]], "relaxed_in": "r²SCAN+rVV10", "starting_structure": "a calculated one from the Alexandria database", "slab": {"atoms": 24, "thickness_A": 18.7, "surface_cell": {"a": 3.35, "b": 11.54, "gamma": 92.3}}}, "ground_state": {"method": "r²SCAN+rVV10", "program": "dft", "energy_above_hull_meV_per_atom": 128, "magnetic_order": "none"}, "notes_on_the_results": {"notes": ["Relaxing moves N atoms by up to 1.9 Å, so the values are of a face that has rearranged, and may no longer end as it was cut.", "The final run, on a finer mesh than the relaxation's, leaves forces of up to 0.09 eV/Å, so the moves are rough.", "Another cut of this face gives 0.057 J/m², as the mean of its two sides.", "The remaining notes are on the crystal's structure and ground state.", "The crystal's relaxation moved far from the starting structure.", "Spin–orbit coupling takes the ground state's density of states at the Fermi level from 0.17 to 0.26 per eV per atom."]}, "run_times": {"this_property": ["The learned potential PET-OMat, first guess at the structure, which DFT may not use (12 atoms): 17 s on 4 vCPUs (AMD EPYC).", "The learned potential PET-OMat, screening and relaxations of candidate slabs, 3 runs (at most 112 atoms): from 96 s (1 face) to 12 min (13 faces) on 16 vCPUs, summing to 15 min.", "r²SCAN+rVV10 relaxation in a fixed cell, 6 runs (cell with vacuum): from 3.7 min (24 atoms, 44 k-points, 14 steps) to 10 min (48 atoms, 18 k-points, 20 steps) on 16 vCPUs, summing to 35 min.", "r²SCAN+rVV10 single point, 10 runs: from 55 s (12 atoms, 595 k-points) to 3.2 min (48 atoms, 36 k-points, cell with vacuum) on 16 vCPUs, summing to 15 min.", "Together these used 17 vCPU-hours.", "These runs were for 6 cuts of its faces together."]}}